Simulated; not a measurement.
{"material": "Zn(0001) on Li₂O(110) (antifluorite structure)", "family": "metal films on oxides and halides", "design": {"metal": "Zn(0001)", "substrate": "Li2O(110)"}, "interface": "Zn(0001) on Li₂O(110) (antifluorite structure)", "metal_structure": "hcp", "model": "A clean film on a clean face, at 0 K. It is strained to a common cell with at least six of its atoms to a layer, and never to a smaller one or a multiple of that, even where the two lattices match, so it usually meets the face at many different sites. The work of adhesion is the work to part them, or twice the metal's surface energy if that is less. The contact angle follows from it by the Young–Dupré equation.", "method": "r²SCAN+rVV10 with PAW at 450 eV, in the DFT code. The learned potential PET-MAD searched for the face's reconstruction and the film's placing, and DFT relaxed the lowest that it found, with the ceramic's lower half held and the film's outer layers rigid. There is no dipole correction. Each material's crystal and surface energy, and an insulator's band edges, were calculated once beforehand, and aren't among this design's timed runs.", "check_against_measurements": {"summary": "The work of adhesion was compared with published wetting, mostly read at second hand (Harding 1970, Ogino 1973, Li 1992, Gladkikh 2015, and others). Nearly all is of liquid drops, whose works were divided by 0.78, the median ratio of the liquids' measured tensions to the calculated surface energies. On 46 pairs, changes were 0.73 J/m² off, against 0.84 for predicting none, but changes of substrate alone were no better than predicting none, and Fe, Co and Ni on silica came out about 1 J/m² too low. So the least change is supported only for a change of metal. A single contact angle, fitted to all pairs, does better, at 0.60. Pairs that reacted in the laboratory were left out, though some are allowed here, such as Ti on MgO. The angle was not scored, and the height and the barrier are unchecked. Three pairs that were found later, on Y₂O₃ and BaTiO₃, were missed by 0.4 to 0.6 J/m², and leave those figures nearly as they are. Only 16 of the listed crystals were compared, so the rest are unchecked, as are films of Sb, Bi and compounds.", "properties": {"work of adhesion": {"bar": "missed, with an error in a change of 0.73 J/m² where at most 0.45 was allowed, and 73% of signs right where 80% were needed", "least_change_taken_as_resolved": "0.8 J/m²"}}, "failed": {"a work of adhesion's change between two substrates": "an error in a change of 0.68 J/m², against a bar of 0.45 and 0.60 for predicting no change"}}, "work_of_adhesion_J_per_m2": 0.87, "work_to_part_J_per_m2": 0.87, "work_to_part_before_sides_relax_J_per_m2": 1.17, "work_to_part_by_PET_MAD_J_per_m2": 0.74, "contact_angle_degrees": 59, "metal_surface_energy_J_per_m2": 0.58, "ceramic_surface_energy_mean_of_both_faces_J_per_m2": 1.21, "first_layer_above_highest_ceramic_atom_angstrom": 2.41, "first_layer_to_nearest_ceramic_atom": {"Zn–Li": {"least_angstrom": 2.59, "mean_angstrom": 2.9}, "Zn–O": {"least_angstrom": 2.1, "mean_angstrom": 3.12}}, "area_angstrom2": 58.9, "film_principal_strains": [0.0062, -0.0141], "angle_as_laid_between_film_shortest_in_plane_bond_and_face_shortest_repeat_degrees": 0.0, "k_mesh": [6, 2, 1], "electron_barrier_with_HSE06_edges_eV": 3.53, "ceramic_HSE06_gap_on_its_mesh_eV": 6.67, "barrier_range_over_the_middle_atoms_eV": 0.28, "barrier_definition": "The bulk's HSE06 conduction edge, lined up on the electrostatic potential at the slab's middle atoms, less the slab's r²SCAN+rVV10 Fermi level. The range is the span of those atoms' line-ups. That span is between single sites of a thin, relaxed slab, and isn't the mean's error. In 101 test designs the innermost atoms alone moved the mean by at most about 0.25 eV.", "bulk_HSE06_and_r2SCAN_edges_seconds_on_16_CPUs": 6, "structure_relaxed_by_PET_MAD": {"cell_angstrom": [[0.0, 4.562, 0.0], [-12.903, 0.0, 0.0], [0.0, 0.0, 28.923]], "elements": ["Li", "Li", "Li", "Li", "Li", "Li", "Li", "Li", "O", "O", "O", "O", "Li", "Li", "Li", "Li", "O", "O", "O", "O", "Li", "Li", "Li", "Li", "Li", "Li", "Li", "Li", "Li", "Li", "Li", "Li", "O", "O", "O", "O", "Li", "Li", "Li", "Li", "Li", "Li", "Li", "Li", "O", "O", "O", "O", "Li", "Li", "Li", "Li", "Li", "Li", "Li", "Li", "O", "O", "O", "O", "Li", "Li", "Li", "Li", "O", "O", "O", "O", "Li", "Li", "Li", "Li", "Zn", "Zn", "Zn", "Zn", "Zn", "Zn", "Zn", "Zn", "Zn", "Zn", "Zn", "Zn", "Zn", "Zn", "Zn", "Zn", "Zn", "Zn", "Zn", "Zn", "Zn", "Zn", "Zn", "Zn", "Zn", "Zn", "Zn", "Zn", "Zn", "Zn", "Zn", "Zn", "Zn", "Zn", "Zn", "Zn", "Zn", "Zn", "Zn", "Zn"], "positions_angstrom": [[-8.064, 1.026, 5.5], [-4.838, 1.026, 5.5], [-1.612, 1.026, 5.5], [-11.29, 1.026, 5.5], [-8.065, 3.53, 5.501], [-4.839, 3.53, 5.501], [-1.613, 3.53, 5.501], [-11.29, 3.53, 5.501], [-9.676, 4.559, 5.582], [-6.45, 4.559, 5.582], [-3.225, 4.559, 5.582], [-12.902, 4.559, 5.582], [-9.678, 3.417, 7.095], [-6.452, 3.417, 7.095], [-3.227, 3.417, 7.095], [-0.001, 3.417, 7.095], [-8.064, 2.279, 7.055], [-4.839, 2.279, 7.055], [-1.613, 2.279, 7.055], [-11.29, 2.279, 7.055], [-9.677, 1.14, 7.096], [-6.451, 1.14, 7.096], [-3.225, 1.14, 7.096], [-12.903, 1.14, 7.096], [-8.064, 1.14, 8.714], [-4.839, 1.14, 8.714], [-1.613, 1.14, 8.714], [-11.29, 1.14, 8.714], [-8.064, 3.421, 8.714], [-4.839, 3.421, 8.714], [-1.613, 3.421, 8.714], [-11.29, 3.421, 8.714], [-9.677, 0.0, 8.714], [-6.452, 0.0, 8.714], [-3.226, 0.0, 8.714], [0.0, 0.0, 8.714], [-9.684, 3.421, 10.322], [-6.467, 3.424, 10.309], [-3.209, 3.423, 10.31], [0.007, 3.419, 10.322], [-9.684, 1.142, 10.323], [-6.469, 1.146, 10.309], [-3.207, 1.145, 10.31], [0.007, 1.141, 10.322], [-8.066, 2.283, 10.346], [-4.838, 2.285, 10.322], [-1.608, 2.281, 10.343], [-11.288, 2.28, 10.316], [-8.088, 1.133, 11.948], [-4.839, 1.14, 11.868], [-1.585, 1.126, 11.949], [-11.291, 1.134, 11.934], [-8.087, 3.44, 11.946], [-4.838, 3.449, 11.874], [-1.586, 3.43, 11.947], [-11.29, 3.423, 11.936], [-9.665, 0.0, 12.018], [-6.445, 0.011, 11.977], [-3.23, 0.006, 11.975], [-12.908, -0.005, 12.017], [-9.736, 3.35, 13.629], [-6.422, 3.407, 13.514], [-3.248, 3.393, 13.512], [0.058, 3.344, 13.631], [-8.006, 2.288, 13.51], [-4.842, 2.31, 13.418], [-1.666, 2.271, 13.506], [-11.287, 2.276, 13.421], [-9.742, 1.202, 13.622], [-6.406, 1.206, 13.494], [-3.266, 1.194, 13.488], [-12.841, 1.197, 13.631], [-6.14, 4.775, 16.218], [-4.762, 6.867, 15.486], [-8.704, 4.466, 16.405], [-7.706, 6.773, 15.512], [-11.3, 4.488, 16.294], [-10.037, 6.768, 16.464], [-13.875, 4.491, 16.383], [-12.591, 6.772, 16.472], [-16.434, 4.534, 16.263], [-14.948, 6.8, 15.534], [-7.36, 5.196, 18.704], [-6.115, 7.347, 17.879], [-9.961, 5.238, 18.722], [-8.626, 7.495, 18.743], [-12.596, 5.248, 18.748], [-11.279, 7.543, 18.724], [-15.201, 5.261, 18.58], [-13.914, 7.528, 18.734], [-4.845, 5.186, 18.634], [-16.501, 7.492, 18.697], [-6.117, 4.464, 21.053], [-4.827, 6.745, 21.053], [-8.698, 4.464, 21.053], [-7.408, 6.745, 21.053], [-11.279, 4.464, 21.053], [-9.988, 6.745, 21.053], [-13.859, 4.464, 21.053], [-12.569, 6.745, 21.053], [-16.44, 4.464, 21.053], [-15.15, 6.745, 21.053], [-7.408, 5.224, 23.423], [-6.117, 7.505, 23.423], [-9.988, 5.224, 23.423], [-8.698, 7.505, 23.423], [-12.569, 5.224, 23.423], [-11.279, 7.505, 23.423], [-15.15, 5.224, 23.423], [-13.859, 7.505, 23.423], [-4.827, 5.224, 23.423], [-16.44, 7.505, 23.423]]}, "structure_relaxed_by_DFT": {"cell_angstrom": [[0.0, 4.562, 0.0], [-12.903, 0.0, 0.0], [0.0, 0.0, 28.923]], "elements": ["Li", "Li", "Li", "Li", "Li", "Li", "Li", "Li", "O", "O", "O", "O", "Li", "Li", "Li", "Li", "O", "O", "O", "O", "Li", "Li", "Li", "Li", "Li", "Li", "Li", "Li", "Li", "Li", "Li", "Li", "O", "O", "O", "O", "Li", "Li", "Li", "Li", "Li", "Li", "Li", "Li", "O", "O", "O", "O", "Li", "Li", "Li", "Li", "Li", "Li", "Li", "Li", "O", "O", "O", "O", "Li", "Li", "Li", "Li", "O", "O", "O", "O", "Li", "Li", "Li", "Li", "Zn", "Zn", "Zn", "Zn", "Zn", "Zn", "Zn", "Zn", "Zn", "Zn", "Zn", "Zn", "Zn", "Zn", "Zn", "Zn", "Zn", "Zn", "Zn", "Zn", "Zn", "Zn", "Zn", "Zn", "Zn", "Zn", "Zn", "Zn", "Zn", "Zn", "Zn", "Zn", "Zn", "Zn", "Zn", "Zn", "Zn", "Zn", "Zn", "Zn"], "positions_angstrom": [[-8.064, 1.026, 5.5], [-4.838, 1.026, 5.5], [-1.612, 1.026, 5.5], [-11.29, 1.026, 5.5], [-8.065, 3.53, 5.501], [-4.839, 3.53, 5.501], [-1.613, 3.53, 5.501], [-11.29, 3.53, 5.501], [-9.676, 4.559, 5.582], [-6.45, 4.559, 5.582], [-3.225, 4.559, 5.582], [-12.902, 4.559, 5.582], [-9.678, 3.417, 7.095], [-6.452, 3.417, 7.095], [-3.227, 3.417, 7.095], [-0.001, 3.417, 7.095], [-8.064, 2.279, 7.055], [-4.839, 2.279, 7.055], [-1.613, 2.279, 7.055], [-11.29, 2.279, 7.055], [-9.677, 1.14, 7.096], [-6.451, 1.14, 7.096], [-3.225, 1.14, 7.096], [-12.903, 1.14, 7.096], [-8.064, 1.14, 8.714], [-4.839, 1.14, 8.714], [-1.613, 1.14, 8.714], [-11.29, 1.14, 8.714], [-8.064, 3.421, 8.714], [-4.839, 3.421, 8.714], [-1.613, 3.421, 8.714], [-11.29, 3.421, 8.714], [-9.677, 0.0, 8.714], [-6.452, 0.0, 8.714], [-3.226, 0.0, 8.714], [0.0, 0.0, 8.714], [-9.683, 3.413, 10.329], [-6.468, 3.412, 10.315], [-3.21, 3.412, 10.314], [0.006, 3.414, 10.328], [-9.683, 1.137, 10.327], [-6.468, 1.136, 10.313], [-3.209, 1.136, 10.313], [0.006, 1.137, 10.326], [-8.068, 2.274, 10.322], [-4.839, 2.274, 10.297], [-1.61, 2.274, 10.322], [-11.291, 2.275, 10.298], [-8.084, 1.114, 11.942], [-4.839, 1.114, 11.866], [-1.594, 1.116, 11.94], [-11.291, 1.123, 11.932], [-8.084, 3.415, 11.946], [-4.84, 3.416, 11.872], [-1.594, 3.417, 11.944], [-11.29, 3.413, 11.938], [-9.668, -0.014, 11.995], [-6.446, -0.016, 11.952], [-3.232, -0.015, 11.951], [-12.914, -0.013, 11.994], [-9.72, 3.331, 13.623], [-6.419, 3.36, 13.5], [-3.26, 3.362, 13.496], [0.042, 3.333, 13.62], [-8.009, 2.259, 13.48], [-4.838, 2.261, 13.383], [-1.668, 2.262, 13.479], [-11.292, 2.264, 13.405], [-9.724, 1.187, 13.612], [-6.415, 1.162, 13.488], [-3.261, 1.163, 13.488], [-12.859, 1.189, 13.61], [-6.136, 4.513, 16.168], [-4.84, 6.815, 15.496], [-8.703, 4.499, 16.258], [-7.581, 6.794, 15.544], [-11.282, 4.496, 16.222], [-10.004, 6.78, 16.345], [-13.865, 4.505, 16.257], [-12.56, 6.783, 16.336], [-16.435, 4.532, 16.153], [-14.989, 6.804, 15.537], [-7.389, 5.268, 18.534], [-6.113, 7.536, 18.587], [-9.977, 5.259, 18.631], [-8.666, 7.541, 18.595], [-12.595, 5.259, 18.624], [-11.285, 7.556, 18.605], [-15.18, 5.264, 18.533], [-13.904, 7.539, 18.587], [-4.825, 5.27, 18.449], [-16.456, 7.528, 18.537], [-6.121, 4.49, 20.926], [-4.831, 6.771, 20.926], [-8.702, 4.49, 20.926], [-7.411, 6.771, 20.926], [-11.282, 4.49, 20.926], [-9.992, 6.771, 20.926], [-13.863, 4.49, 20.926], [-12.573, 6.771, 20.926], [-16.444, 4.49, 20.926], [-15.153, 6.771, 20.926], [-7.411, 5.25, 23.296], [-6.121, 7.531, 23.296], [-9.992, 5.25, 23.296], [-8.702, 7.531, 23.296], [-12.573, 5.25, 23.296], [-11.282, 7.531, 23.296], [-15.153, 5.25, 23.296], [-13.863, 7.531, 23.296], [-4.831, 5.25, 23.296], [-16.444, 7.531, 23.296]]}, "run_times": ["search of a film's placings with PET-MAD (112 atoms): 103 s on 16 vCPUs (Intel Xeon).", "r²SCAN+rVV10 relaxation of a slab, 5 runs (40 to 112 atoms): 27 to 422 s each on 16 vCPUs (AMD EPYC, Intel Xeon).", "r²SCAN+rVV10 levels of a slab (112 atoms): 51 s on 16 vCPUs (AMD EPYC)."]}